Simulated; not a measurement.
{"material": "Zr₂Pd on O-terminated diamond(001)", "family": "contacts to diamond", "design": {"semiconductor": "diamond", "face": "(001)", "contact": "Zr2Pd", "termination": "O"}, "name": "Zr₂Pd on O-terminated diamond(001)", "semiconductor": "diamond", "semiconductor_face": "(001)", "contact": "Zr2Pd", "contact_structure": "relaxed from COD 1522408", "contact_space_group": "I4/mmm", "spin": "none, so any magnetic order is left out", "terminating_element": "O", "segregated_element": null, "method": "Periodic cells of alternating semiconductor and contact, each with two interfaces and its own orientation of the contact, which takes the strain. The learned potential PET-MAD chose each cell's endings and arrangement. Our DFT code then relaxed all but the semiconductor's middle in r²SCAN (PAW, 480 eV). A barrier joins r²SCAN's Fermi level to the bulk's HSE06 band edges through the electrostatic potential in that middle, with spin–orbit coupling in the valence edge. It and the interface energy are means of the cell's two interfaces. The interface energy is against the bulk semiconductor and the strained contact, whose strain energy is the learned potential's, at the chemical potentials given, which are in the middle of any range that is left free, and against the pure element for any added atoms. That with no reservoir has each cell at the potentials that favour it least, of those that the two crystals allow. A relaxation has settled once its forces are under 0.12 eV/Å and the next step promises under 0.03 eV, or once they are under 0.35 eV/Å and two steps have gained under 0.03 eV.", "check_against_measurements": {"summary": "This method failed its comparison with measurements on such contacts. Against published hole barriers of 38 contacts on bare or terminated diamond, it was 0.62 eV off (root mean square), and 0.31 eV too high on average. The difference between two contacts or terminations was 0.66 eV off, which ties with the 0.67 eV of predicting none. Compounds and interface energies are unchecked. That comparison came before terminated faces were made to keep their order, and a rerun of most of those cases was no better. The calculated gap is 5.30 eV, against a measured 5.47 (as quoted by Baumann and Nemanich, Journal of Applied Physics 83, 2072, 1998). So these values are this method's, and aren't known to be a real contact's.", "properties": {}}, "notes": ["with one cell, the barrier is that of the arrangement found, and another search could give a different one", "the interface energy includes the added atoms' binding, against their own gas or crystal, so it can be negative", "every interface is clean and at 0 K; the search lets the outer 3 to 4 Å of each crystal mix, which for a reactive metal can take up most or all of the contact, as that may be only 11 Å thick", "the search is short and can miss the lowest arrangement, and the barriers have no image lowering or band bending", "the k-mesh is shifted to leave out the zone's centre, so states at a band's very edge aren't sampled; a negative barrier means that the Fermi level lies in the band, and its size is rough", "VASP supplied the band edges' small steps from the k-mesh to the true extrema, and the spin–orbit shift", "each face has one terminating atom for each of its outer atoms, and the search favoured arrangements that keep that layer on it under the contact"], "electron_barrier_eV": 3.08, "hole_barrier_eV": 2.22, "hse06_band_gap_eV": 5.3, "interface_energy_J_per_m2": -5.88, "interface_energy_with_no_reservoir_J_per_m2": -5.76, "values_are": "means over the cells", "cells_without_a_result": 0, "barrier_standard_error_eV": 0.52, "barrier_standard_error_is": "from the 0.52 eV by which such a contact's cells usually scatter", "chemical_potentials_against_the_elements_eV": {"C": 0.0, "Zr": -0.38, "Pd": -0.75}, "cells": [{"contact_face": "(001)", "contact_strains_percent": [-4.5, -4.5], "area_angstrom2": 50.7, "formula": "C160O16Pd15Zr28", "electron_barrier_eV": 3.08, "hole_barrier_eV": 2.22, "interface_energy_J_per_m2": -5.88, "rough_electron_barriers_at_the_semiconductors_upper_and_lower_faces_from_the_field_in_its_middle_eV": [2.91, 3.25], "k_mesh": [4, 4, 1], "largest_force_eV_per_angstrom": 0.307, "relaxation_settled": true, "thickest_mixed_layer_angstrom": 0.0, "contact_atoms": 43, "contact_atoms_over_3.6_angstrom_from_the_semiconductors": 35, "structure_from_the_learned_potential": {"lattice_angstrom": [[5.035, 5.035, 0.0], [-5.035, 5.035, 0.0], [1.255, 0.045, 37.358]], "species": ["Pd", "Pd", "Pd", "Pd", "Pd", "Zr", "Zr", "Zr", "Zr", "O", "O", "O", "O", "O", "O", "O", "O", "C", "C", "C", "C", "C", "C", "C", "C", "C", "C", "C", "C", "C", "C", "C", "C", "C", "C", "C", "C", "C", "C", "C", "C", "C", "C", "C", "C", "C", "C", "C", "C", "C", "C", "C", "C", "C", "C", "C", "C", "C", "C", "C", "C", "C", "C", "C", "C", "C", "C", "C", "C", "C", "C", "C", "C", "C", "C", "C", "C", "C", "C", "C", "C", "C", "C", "C", "C", "C", "C", "C", "C", "C", "C", "C", "C", "C", "C", "C", "C", "C", "C", "C", "C", "C", "C", "C", "C", "C", "C", "C", "C", "C", "C", "C", "C", "C", "C", "C", "C", "C", "C", "C", "C", "C", "C", "C", "C", "C", "C", "C", "C", "C", "C", "C", "C", "C", "C", "C", "C", "C", "C", "C", "C", "C", "C", "C", "C", "C", "C", "C", "C", "C", "C", "C", "C", "C", "C", "C", "C", "C", "C", "C", "C", "C", "C", "C", "C", "C", "C", "C", "C", "C", "C", "C", "C", "C", "C", "C", "C", "O", "O", "O", "O", "O", "O", "O", "O", "Zr", "Zr", "Zr", "Zr", "Pd", "Pd", "Pd", "Pd", "Pd", "Zr", "Zr", "Zr", "Zr", "Zr", "Zr", "Zr", "Zr", "Zr", "Zr", "Pd", "Pd", "Pd", "Pd", "Pd", "Zr", "Zr", "Zr", "Zr", "Zr", "Zr", "Zr", "Zr", "Zr", "Zr"], "cartesian_positions_angstrom": [[1.251, 6.285, -11.709], [-2.8, 4.348, -11.615], [0.281, 3.205, -11.617], [4.245, 5.208, -11.533], [-1.726, 7.374, -11.533], [0.42, 8.19, -9.805], [2.1, 4.398, -9.804], [-3.774, 6.294, -9.642], [-1.256, 3.777, -9.346], [0.289, 4.905, -8.498], [2.235, 7.684, -8.496], [-4.795, 4.875, -8.478], [2.288, 2.677, -8.479], [-0.146, 2.353, -8.319], [-2.366, 5.197, -8.317], [-0.254, 7.417, -8.204], [2.771, 5.168, -8.199], [2.01, 7.572, -7.097], [0.508, 5.016, -7.098], [-4.545, 4.992, -7.088], [2.034, 2.561, -7.092], [0.393, 2.488, -7.028], [-2.904, 5.064, -7.025], [0.372, 7.523, -6.996], [2.143, 5.068, -6.994], [-2.599, 3.778, -6.254], [0.085, 3.771, -6.254], [0.08, 1.236, -6.247], [-2.6, 6.32, -6.248], [0.082, 8.804, -6.227], [2.438, 3.786, -6.232], [0.085, 6.273, -6.226], [2.432, 6.315, -6.228], [-1.258, 3.778, -5.43], [-1.261, 6.293, -5.421], [-1.26, 1.261, -5.419], [-1.259, 8.809, -5.41], [-3.777, 6.289, -5.268], [1.261, 3.775, -5.261], [-3.773, 3.774, -5.26], [1.26, 6.293, -5.252], [-1.254, 2.52, -4.497], [-1.268, 5.036, -4.5], [-1.255, 7.549, -4.489], [3.771, 5.037, -4.492], [1.256, 2.515, -4.411], [-3.772, 5.032, -4.408], [1.259, 7.552, -4.4], [1.264, 5.033, -4.402], [0.0, 0.0, -3.561], [0.0, 2.518, -3.561], [-2.518, 2.518, -3.561], [-2.518, 5.036, -3.561], [2.518, 2.518, -3.561], [2.518, 5.036, -3.561], [0.0, 5.036, -3.561], [0.0, 7.553, -3.561], [0.0, 1.259, -2.67], [0.0, 3.777, -2.67], [-2.518, 3.777, -2.67], [-2.518, 6.294, -2.67], [2.518, 3.777, -2.67], [2.518, 6.294, -2.67], [0.0, 6.294, -2.67], [0.0, 8.812, -2.67], [-3.777, 3.777, -1.78], [1.259, 1.259, -1.78], [-1.259, 1.259, -1.78], [-1.259, 3.777, -1.78], [-1.259, 6.294, -1.78], [3.777, 3.777, -1.78], [1.259, 3.777, -1.78], [1.259, 6.294, -1.78], [-3.777, 5.036, -0.89], [1.259, 2.518, -0.89], [-1.259, 2.518, -0.89], [-1.259, 5.036, -0.89], [-1.259, 7.553, -0.89], [3.777, 5.036, -0.89], [1.259, 5.036, -0.89], [1.259, 7.553, -0.89], [-2.518, 2.518, 0.0], [-2.518, 5.036, 0.0], [0.0, 0.0, 0.0], [0.0, 2.518, 0.0], [0.0, 5.036, 0.0], [0.0, 7.553, 0.0], [2.518, 2.518, 0.0], [2.518, 5.036, 0.0], [-2.518, 3.777, 0.89], [-2.518, 6.294, 0.89], [0.0, 1.259, 0.89], [0.0, 3.777, 0.89], [0.0, 6.294, 0.89], [0.0, 8.812, 0.89], [2.518, 3.777, 0.89], [2.518, 6.294, 0.89], [-1.259, 1.259, 1.78], [-1.259, 3.777, 1.78], [-3.777, 3.777, 1.78], [1.259, 1.259, 1.78], [1.259, 3.777, 1.78], [1.259, 6.294, 1.78], [-1.259, 6.294, 1.78], [3.777, 3.777, 1.78], [-1.259, 2.518, 2.67], [-1.259, 5.036, 2.67], [-3.777, 5.036, 2.67], [1.259, 2.518, 2.67], [1.259, 5.036, 2.67], [1.259, 7.553, 2.67], [-1.259, 7.553, 2.67], [3.777, 5.036, 2.67], [0.0, 0.0, 3.561], [0.0, 2.518, 3.561], [-2.518, 2.518, 3.561], [-2.518, 5.036, 3.561], [2.518, 2.518, 3.561], [2.518, 5.036, 3.561], [0.0, 5.036, 3.561], [0.0, 7.553, 3.561], [2.517, 6.296, 4.447], [-0.003, 6.294, 4.449], [2.518, 3.775, 4.446], [-2.522, 6.297, 4.446], [0.0, 8.815, 4.446], [-0.002, 3.778, 4.452], [-2.525, 3.776, 4.448], [-0.006, 1.254, 4.448], [1.26, 3.781, 5.338], [-1.261, 1.26, 5.338], [-1.264, 3.778, 5.337], [1.253, 1.256, 5.336], [-3.781, 3.773, 5.339], [1.259, 6.291, 5.336], [-1.263, 6.289, 5.335], [3.778, 3.778, 5.335], [-1.261, 7.551, 6.222], [1.262, 5.039, 6.226], [-1.266, 5.035, 6.225], [-3.778, 5.032, 6.223], [1.248, 2.517, 6.222], [1.246, 7.549, 6.221], [-1.257, 2.517, 6.224], [3.771, 5.036, 6.22], [-2.524, 2.516, 7.092], [-0.0, 5.035, 7.097], [-5.04, 5.034, 7.098], [2.509, 2.518, 7.094], [-0.003, 7.554, 7.13], [-2.522, 5.037, 7.132], [2.52, 5.037, 7.132], [-0.005, 2.516, 7.134], [-2.526, 3.717, 8.006], [-0.004, 8.869, 8.005], [2.511, 6.353, 8.003], [-0.005, 1.199, 8.007], [-0.006, 3.835, 8.003], [-2.521, 6.352, 8.006], [-0.006, 6.237, 8.006], [2.514, 3.719, 8.004], [-1.262, 8.809, 8.907], [1.255, 6.291, 8.911], [-3.778, 6.287, 8.914], [1.25, 3.77, 8.913], [-1.26, 3.773, 8.912], [-1.266, 6.292, 8.914], [1.249, 8.811, 8.913], [3.767, 6.289, 8.914], [3.36, 5.024, 9.731], [-0.836, 2.518, 9.724], [1.659, 5.025, 9.729], [-0.853, 7.555, 9.732], [0.84, 2.508, 9.733], [-3.366, 5.024, 9.732], [0.834, 7.554, 9.728], [-1.671, 5.031, 9.729], [-1.245, 7.62, 11.066], [3.749, 5.068, 11.073], [-1.268, 5.093, 11.058], [1.272, 5.075, 11.071], [1.211, 2.564, 11.071], [-1.205, 2.577, 11.072], [-3.739, 5.057, 11.073], [1.198, 7.615, 11.073], [2.514, 6.403, 12.077], [-2.523, 6.381, 12.21], [0.003, 3.87, 12.267], [-0.011, 8.903, 12.271], [1.874, 3.373, 14.174], [0.448, 0.684, 14.173], [-0.465, 6.99, 14.178], [-1.879, 4.281, 14.181], [2.505, 6.342, 14.599], [0.468, 5.237, 15.984], [-0.491, 2.416, 15.991], [3.616, 4.31, 15.986], [-2.526, 6.347, 15.978], [1.398, 8.389, 15.975], [-0.499, 7.325, 18.196], [-1.552, 4.324, 18.19], [2.506, 6.347, 18.122], [1.53, 3.328, 18.19], [-4.554, 5.36, 18.197], [3.498, 4.342, 20.014], [-2.529, 6.346, 20.021], [1.519, 8.35, 20.022], [0.514, 5.321, 19.994], [-0.531, 2.334, 19.992], [-0.509, 7.336, 21.813], [-1.504, 4.32, 21.86], [2.51, 6.338, 21.844], [1.486, 3.321, 21.863], [-4.547, 5.343, 21.817], [3.534, 4.295, 24.001], [-2.525, 6.336, 24.003], [1.488, 8.374, 23.999], [0.496, 5.337, 24.052], [-0.513, 2.3, 24.059]]}, "structure_relaxed_in_r2scan": {"lattice_angstrom": [[5.035, 5.035, 0.0], [-5.035, 5.035, 0.0], [1.259, 0.036, 37.332]], "species": ["Pd", "Pd", "Pd", "Pd", "Pd", "Zr", "Zr", "Zr", "Zr", "O", "O", "O", "O", "O", "O", "O", "O", "C", "C", "C", "C", "C", "C", "C", "C", "C", "C", "C", "C", "C", "C", "C", "C", "C", "C", "C", "C", "C", "C", "C", "C", "C", "C", "C", "C", "C", "C", "C", "C", "C", "C", "C", "C", "C", "C", "C", "C", "C", "C", "C", "C", "C", "C", "C", "C", "C", "C", "C", "C", "C", "C", "C", "C", "C", "C", "C", "C", "C", "C", "C", "C", "C", "C", "C", "C", "C", "C", "C", "C", "C", "C", "C", "C", "C", "C", "C", "C", "C", "C", "C", "C", "C", "C", "C", "C", "C", "C", "C", "C", "C", "C", "C", "C", "C", "C", "C", "C", "C", "C", "C", "C", "C", "C", "C", "C", "C", "C", "C", "C", "C", "C", "C", "C", "C", "C", "C", "C", "C", "C", "C", "C", "C", "C", "C", "C", "C", "C", "C", "C", "C", "C", "C", "C", "C", "C", "C", "C", "C", "C", "C", "C", "C", "C", "C", "C", "C", "C", "C", "C", "C", "C", "C", "C", "C", "C", "C", "C", "O", "O", "O", "O", "O", "O", "O", "O", "Zr", "Zr", "Zr", "Zr", "Pd", "Pd", "Pd", "Pd", "Pd", "Zr", "Zr", "Zr", "Zr", "Zr", "Zr", "Zr", "Zr", "Zr", "Zr", "Pd", "Pd", "Pd", "Pd", "Pd", "Zr", "Zr", "Zr", "Zr", "Zr", "Zr", "Zr", "Zr", "Zr", "Zr"], "cartesian_positions_angstrom": [[1.254, 6.29, -11.76], [-2.862, 4.388, -11.605], [0.346, 3.16, -11.605], [4.285, 5.156, -11.573], [-1.765, 7.423, -11.57], [0.403, 8.133, -9.85], [2.116, 4.454, -9.852], [-3.776, 6.294, -9.626], [-1.259, 3.776, -9.348], [0.268, 4.911, -8.487], [2.25, 7.678, -8.484], [-4.806, 4.881, -8.47], [2.29, 2.671, -8.472], [-0.139, 2.374, -8.316], [-2.378, 5.179, -8.316], [-0.244, 7.431, -8.189], [2.761, 5.155, -8.19], [2.013, 7.577, -7.096], [0.504, 5.012, -7.1], [-4.548, 4.988, -7.098], [2.035, 2.557, -7.1], [0.394, 2.494, -7.035], [-2.907, 5.054, -7.033], [0.379, 7.521, -6.992], [2.136, 5.066, -6.994], [-2.596, 3.78, -6.244], [0.081, 3.771, -6.251], [0.079, 1.237, -6.253], [-2.593, 6.311, -6.25], [0.08, 8.803, -6.225], [2.437, 3.782, -6.232], [0.083, 6.267, -6.222], [2.432, 6.319, -6.222], [-1.255, 3.773, -5.428], [-1.258, 6.292, -5.424], [-1.258, 1.262, -5.43], [-1.262, 8.813, -5.421], [-3.776, 6.282, -5.269], [1.258, 3.768, -5.26], [-3.774, 3.766, -5.256], [1.257, 6.287, -5.246], [-1.253, 2.514, -4.499], [-1.266, 5.033, -4.5], [-1.254, 7.554, -4.497], [3.772, 5.038, -4.499], [1.255, 2.508, -4.413], [-3.772, 5.025, -4.41], [1.257, 7.544, -4.399], [1.261, 5.026, -4.403], [0.0, 0.0, -3.561], [0.0, 2.518, -3.561], [-2.518, 2.518, -3.561], [-2.518, 5.036, -3.561], [2.518, 2.518, -3.561], [2.518, 5.036, -3.561], [0.0, 5.036, -3.561], [0.0, 7.553, -3.561], [0.0, 1.259, -2.67], [0.0, 3.777, -2.67], [-2.518, 3.777, -2.67], [-2.518, 6.294, -2.67], [2.518, 3.777, -2.67], [2.518, 6.294, -2.67], [0.0, 6.294, -2.67], [0.0, 8.812, -2.67], [-3.777, 3.777, -1.78], [1.259, 1.259, -1.78], [-1.259, 1.259, -1.78], [-1.259, 3.777, -1.78], [-1.259, 6.294, -1.78], [3.777, 3.777, -1.78], [1.259, 3.777, -1.78], [1.259, 6.294, -1.78], [-3.777, 5.036, -0.89], [1.259, 2.518, -0.89], [-1.259, 2.518, -0.89], [-1.259, 5.036, -0.89], [-1.259, 7.553, -0.89], [3.777, 5.036, -0.89], [1.259, 5.036, -0.89], [1.259, 7.553, -0.89], [-2.518, 2.518, 0.0], [-2.518, 5.036, 0.0], [0.0, 0.0, 0.0], [0.0, 2.518, 0.0], [0.0, 5.036, 0.0], [0.0, 7.553, 0.0], [2.518, 2.518, 0.0], [2.518, 5.036, 0.0], [-2.518, 3.777, 0.89], [-2.518, 6.294, 0.89], [0.0, 1.259, 0.89], [0.0, 3.777, 0.89], [0.0, 6.294, 0.89], [0.0, 8.812, 0.89], [2.518, 3.777, 0.89], [2.518, 6.294, 0.89], [-1.259, 1.259, 1.78], [-1.259, 3.777, 1.78], [-3.777, 3.777, 1.78], [1.259, 1.259, 1.78], [1.259, 3.777, 1.78], [1.259, 6.294, 1.78], [-1.259, 6.294, 1.78], [3.777, 3.777, 1.78], [-1.259, 2.518, 2.67], [-1.259, 5.036, 2.67], [-3.777, 5.036, 2.67], [1.259, 2.518, 2.67], [1.259, 5.036, 2.67], [1.259, 7.553, 2.67], [-1.259, 7.553, 2.67], [3.777, 5.036, 2.67], [0.0, 0.0, 3.561], [0.0, 2.518, 3.561], [-2.518, 2.518, 3.561], [-2.518, 5.036, 3.561], [2.518, 2.518, 3.561], [2.518, 5.036, 3.561], [0.0, 5.036, 3.561], [0.0, 7.553, 3.561], [2.514, 6.296, 4.453], [-0.002, 6.292, 4.45], [2.52, 3.775, 4.451], [-2.517, 6.296, 4.449], [-0.002, 8.814, 4.448], [-0.003, 3.779, 4.452], [-2.519, 3.775, 4.45], [0.002, 1.256, 4.45], [1.259, 3.778, 5.337], [-1.258, 1.259, 5.337], [-1.262, 3.778, 5.342], [1.261, 1.262, 5.338], [-3.779, 3.779, 5.337], [1.255, 6.3, 5.343], [-1.26, 6.298, 5.34], [3.778, 3.776, 5.34], [-1.253, 7.555, 6.23], [1.261, 5.038, 6.228], [-1.267, 5.039, 6.228], [-3.772, 5.038, 6.226], [1.254, 2.52, 6.226], [1.255, 7.559, 6.23], [-1.254, 2.516, 6.228], [3.772, 5.036, 6.227], [-2.516, 2.522, 7.102], [-0.003, 5.042, 7.1], [-5.035, 5.038, 7.099], [2.516, 2.52, 7.098], [0.001, 7.556, 7.135], [-2.52, 5.037, 7.138], [2.517, 5.037, 7.134], [0.001, 2.524, 7.134], [-2.52, 3.723, 8.014], [-0.003, 8.871, 8.007], [2.517, 6.352, 8.011], [-0.001, 1.207, 8.008], [-0.001, 3.838, 8.008], [-2.521, 6.353, 8.008], [-0.005, 6.245, 8.014], [2.516, 3.723, 8.008], [-1.26, 8.811, 8.914], [1.258, 6.297, 8.921], [-3.777, 6.294, 8.918], [1.256, 3.778, 8.916], [-1.256, 3.778, 8.918], [-1.267, 6.292, 8.918], [1.252, 8.816, 8.917], [3.776, 6.296, 8.922], [3.383, 5.028, 9.744], [-0.842, 2.523, 9.74], [1.649, 5.031, 9.744], [-0.862, 7.553, 9.742], [0.851, 2.518, 9.743], [-3.38, 5.034, 9.748], [0.835, 7.562, 9.735], [-1.658, 5.032, 9.749], [-1.237, 7.604, 11.062], [3.767, 5.046, 11.073], [-1.271, 5.071, 11.066], [1.256, 5.056, 11.068], [1.217, 2.561, 11.066], [-1.198, 2.581, 11.075], [-3.755, 5.059, 11.07], [1.201, 7.621, 11.068], [2.514, 6.386, 12.048], [-2.52, 6.366, 12.207], [0.005, 3.851, 12.334], [-0.007, 8.879, 12.338], [1.911, 3.328, 14.141], [0.47, 0.715, 14.144], [-0.464, 6.878, 14.112], [-1.941, 4.259, 14.111], [2.512, 6.317, 14.556], [0.472, 5.229, 15.988], [-0.481, 2.394, 15.974], [3.623, 4.278, 15.919], [-2.512, 6.317, 16.001], [1.412, 8.365, 15.922], [-0.49, 7.343, 18.163], [-1.545, 4.303, 18.181], [2.519, 6.324, 18.018], [1.543, 3.307, 18.168], [-4.545, 5.308, 18.148], [3.507, 4.33, 20.047], [-2.523, 6.325, 20.004], [1.524, 8.326, 20.056], [0.546, 5.318, 19.871], [-0.54, 2.292, 19.871], [-0.498, 7.291, 21.772], [-1.468, 4.285, 21.846], [2.518, 6.326, 21.874], [1.467, 3.331, 21.848], [-4.542, 5.363, 21.777], [3.54, 4.292, 23.923], [-2.517, 6.327, 23.918], [1.494, 8.36, 23.919], [0.482, 5.31, 24.095], [-0.486, 2.308, 24.102]]}}], "notes_on_the_results": {"notes": ["the search could add or remove atoms at the chemical potentials given, as if from a reservoir, and the interface energy includes what that gained; had the two crystals been their only source, with pure elements left over, the same cells would give −5.76 J/m², or less if those elements reacted in turn"]}, "run_times": ["structure search with the learned potential PET-MAD, 5 runs (98 to 219 atoms): 628 to 1,991 s each on 16 vCPUs (AMD EPYC, Intel Xeon).", "r²SCAN relaxation in our DFT code (219 atoms): 508 s on 16 vCPUs (AMD EPYC).", "r²SCAN single point in our DFT code (219 atoms): 792 s on 16 vCPUs (AMD EPYC)."]}